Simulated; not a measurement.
{"series": "on β-Si₃N₄(0001) with 6.0 NH₂ and 6.0 NH per nm²: HfCp(NMe₂)₃ binds at N–H and loses L as HL", "what_changes": "which ligand L reacts", "about": "These values are gathered from the members' own records, and the series may have further members that aren't given here. A pair of members is compared in the methods that have both. The methods disagree on it if two put it in opposite orders, each by more than any stated margin, and it's otherwise too close to tell if one is within that margin. Signs are counted likewise. A percentage is null where the mean size is within the margin. Agreement between methods doesn't show that they're right.", "quantities": [{"quantity": "the barrier from the lowest earlier minimum on the surface to the saddle, in eV", "methods_and_checks": ["Plane-wave PAW DFT on slabs in the DFT code, with no zero-point terms. A learned potential proposed the structures, r²SCAN+rVV10 converged them, and any other method is a single point on those. This sort of step missed our check against measurements. Against 4 measured apparent activation energies, of silanes with silica's OH and of water with Al–CH₃, with zero-point terms added, r²SCAN+rVV10 was off by 0.27 eV on average (31% of their mean size), and too low in 2. On the same structures the error was 0.26 eV (30%) in HSE06-D3(BJ), 0.28 eV (33%) in rev-vdW-DF2, 0.48 eV (56%) in RPBE. Of 5 differences over 0.3 eV between those cases, r²SCAN+rVV10 had the right sign in 3, and was off by 0.45 eV (55%) on average. One reference was measured in supercritical CO₂, and one is our slope through two measured rates. No barrier of a metal precursor, or on a nitride, was checked. As a rough test of energies, one molecule's ligand exchanges in r²SCAN+rVV10 released this share of a whole cycle's measured heat, which includes the film's condensation: 72% for Al₂O₃. RPBE has no dispersion term, so can put a state that dispersion binds, as it does a large adsorbed molecule, far too high. The methods' agreement is therefore also counted without it."], "members": [{"member": "Cp", "note": "Its own record lists a doubt. Its path starts with a bond already parted, so its barrier may be only a later part's.", "r²SCAN+rVV10": 2.18, "HSE06-D3(BJ)": 2.13, "rev-vdW-DF2": 2.14, "RPBE": 2.65, "ωB97M-V": 2.41}, {"member": "NMe₂", "note": "Its own record lists a doubt.", "r²SCAN+rVV10": 1.17, "HSE06-D3(BJ)": 1.16, "rev-vdW-DF2": 1.25, "RPBE": 2.03, "ωB97M-V": 1.19}], "agreement": {"margin": 0.03, "all methods but RPBE": {"on_each_member's_sign": {"agree": 2, "disagree": 0}, "on_each_pair's_order": {"agree": 1, "disagree": 0}}, "all methods": {"on_each_member's_sign": {"agree": 2, "disagree": 0}, "on_each_pair's_order": {"agree": 1, "disagree": 0}}, "HSE06-D3(BJ) against r²SCAN+rVV10": {"on_each_member's_sign": {"agree": 2, "disagree": 0}, "on_each_pair's_order": {"agree": 1, "disagree": 0}, "mean_difference": -0.03, "mean_absolute_difference_as_percent_of_the_mean_size": 1.8, "mean_absolute_difference_in_changes_between_members_as_percent_of_their_mean_size": 4.0}, "rev-vdW-DF2 against r²SCAN+rVV10": {"on_each_member's_sign": {"agree": 2, "disagree": 0}, "on_each_pair's_order": {"agree": 1, "disagree": 0}, "mean_difference": 0.02, "mean_absolute_difference_as_percent_of_the_mean_size": 3.6, "mean_absolute_difference_in_changes_between_members_as_percent_of_their_mean_size": 11.9}, "ωB97M-V against r²SCAN+rVV10": {"on_each_member's_sign": {"agree": 2, "disagree": 0}, "on_each_pair's_order": {"agree": 1, "disagree": 0}, "mean_difference": 0.125, "mean_absolute_difference_as_percent_of_the_mean_size": 7.5, "mean_absolute_difference_in_changes_between_members_as_percent_of_their_mean_size": 20.8}, "RPBE against r²SCAN+rVV10": {"on_each_member's_sign": {"agree": 2, "disagree": 0}, "on_each_pair's_order": {"agree": 1, "disagree": 0}, "mean_difference": 0.665, "mean_absolute_difference_as_percent_of_the_mean_size": 39.7, "mean_absolute_difference_in_changes_between_members_as_percent_of_their_mean_size": 38.6}}}, {"quantity": "the largest rise on the whole way from the reactants to the products, any desorption included, in eV", "methods_and_checks": ["Plane-wave PAW DFT on slabs in the DFT code, with no zero-point terms. A learned potential proposed the structures, r²SCAN+rVV10 converged them, and any other method is a single point on those. This sort of step missed our check against measurements. Against 4 measured apparent activation energies, of silanes with silica's OH and of water with Al–CH₃, with zero-point terms added, r²SCAN+rVV10 was off by 0.27 eV on average (31% of their mean size), and too low in 2. On the same structures the error was 0.26 eV (30%) in HSE06-D3(BJ), 0.28 eV (33%) in rev-vdW-DF2, 0.48 eV (56%) in RPBE. Of 5 differences over 0.3 eV between those cases, r²SCAN+rVV10 had the right sign in 3, and was off by 0.45 eV (55%) on average. One reference was measured in supercritical CO₂, and one is our slope through two measured rates. No barrier of a metal precursor, or on a nitride, was checked. As a rough test of energies, one molecule's ligand exchanges in r²SCAN+rVV10 released this share of a whole cycle's measured heat, which includes the film's condensation: 72% for Al₂O₃. RPBE has no dispersion term, so can put a state that dispersion binds, as it does a large adsorbed molecule, far too high. The methods' agreement is therefore also counted without it."], "members": [{"member": "Cp", "note": "Its own record lists a doubt. Its path starts with a bond already parted, so its barrier may be only a later part's.", "r²SCAN+rVV10": 2.18, "HSE06-D3(BJ)": 2.13, "rev-vdW-DF2": 2.14, "RPBE": 3.22, "ωB97M-V": 2.41}, {"member": "NMe₂", "note": "Its own record lists a doubt.", "r²SCAN+rVV10": 1.17, "HSE06-D3(BJ)": 1.16, "rev-vdW-DF2": 1.25, "RPBE": 2.59, "ωB97M-V": 1.19}], "agreement": {"margin": 0.03, "all methods but RPBE": {"on_each_member's_sign": {"agree": 2, "disagree": 0}, "on_each_pair's_order": {"agree": 1, "disagree": 0}}, "all methods": {"on_each_member's_sign": {"agree": 2, "disagree": 0}, "on_each_pair's_order": {"agree": 1, "disagree": 0}}, "HSE06-D3(BJ) against r²SCAN+rVV10": {"on_each_member's_sign": {"agree": 2, "disagree": 0}, "on_each_pair's_order": {"agree": 1, "disagree": 0}, "mean_difference": -0.03, "mean_absolute_difference_as_percent_of_the_mean_size": 1.8, "mean_absolute_difference_in_changes_between_members_as_percent_of_their_mean_size": 4.0}, "rev-vdW-DF2 against r²SCAN+rVV10": {"on_each_member's_sign": {"agree": 2, "disagree": 0}, "on_each_pair's_order": {"agree": 1, "disagree": 0}, "mean_difference": 0.02, "mean_absolute_difference_as_percent_of_the_mean_size": 3.6, "mean_absolute_difference_in_changes_between_members_as_percent_of_their_mean_size": 11.9}, "ωB97M-V against r²SCAN+rVV10": {"on_each_member's_sign": {"agree": 2, "disagree": 0}, "on_each_pair's_order": {"agree": 1, "disagree": 0}, "mean_difference": 0.125, "mean_absolute_difference_as_percent_of_the_mean_size": 7.5, "mean_absolute_difference_in_changes_between_members_as_percent_of_their_mean_size": 20.8}, "RPBE against r²SCAN+rVV10": {"on_each_member's_sign": {"agree": 2, "disagree": 0}, "on_each_pair's_order": {"agree": 1, "disagree": 0}, "mean_difference": 1.23, "mean_absolute_difference_as_percent_of_the_mean_size": 73.4, "mean_absolute_difference_in_changes_between_members_as_percent_of_their_mean_size": 37.6}}}, {"quantity": "the saddle's energy from the gas, in eV", "methods_and_checks": ["Plane-wave PAW DFT on slabs in the DFT code, with no zero-point terms. A learned potential proposed the structures, r²SCAN+rVV10 converged them, and any other method is a single point on those. This sort of step missed our check against measurements. Against 4 measured apparent activation energies, of silanes with silica's OH and of water with Al–CH₃, with zero-point terms added, r²SCAN+rVV10 was off by 0.27 eV on average (31% of their mean size), and too low in 2. On the same structures the error was 0.26 eV (30%) in HSE06-D3(BJ), 0.28 eV (33%) in rev-vdW-DF2, 0.48 eV (56%) in RPBE. Of 5 differences over 0.3 eV between those cases, r²SCAN+rVV10 had the right sign in 3, and was off by 0.45 eV (55%) on average. One reference was measured in supercritical CO₂, and one is our slope through two measured rates. No barrier of a metal precursor, or on a nitride, was checked. As a rough test of energies, one molecule's ligand exchanges in r²SCAN+rVV10 released this share of a whole cycle's measured heat, which includes the film's condensation: 72% for Al₂O₃. RPBE has no dispersion term, so can put a state that dispersion binds, as it does a large adsorbed molecule, far too high. The methods' agreement is therefore also counted without it."], "members": [{"member": "Cp", "note": "Its own record lists a doubt. Its path starts with a bond already parted, so its barrier may be only a later part's.", "r²SCAN+rVV10": 1.29, "HSE06-D3(BJ)": 1.21, "rev-vdW-DF2": 1.4, "RPBE": 3.22, "ωB97M-V": 1.48}, {"member": "NMe₂", "note": "Its own record lists a doubt.", "r²SCAN+rVV10": 0.28, "HSE06-D3(BJ)": 0.23, "rev-vdW-DF2": 0.5, "RPBE": 2.59, "ωB97M-V": 0.26}], "agreement": {"margin": 0.03, "all methods but RPBE": {"on_each_member's_sign": {"agree": 2, "disagree": 0}, "on_each_pair's_order": {"agree": 1, "disagree": 0}}, "all methods": {"on_each_member's_sign": {"agree": 2, "disagree": 0}, "on_each_pair's_order": {"agree": 1, "disagree": 0}}, "HSE06-D3(BJ) against r²SCAN+rVV10": {"on_each_member's_sign": {"agree": 2, "disagree": 0}, "on_each_pair's_order": {"agree": 1, "disagree": 0}, "mean_difference": -0.065, "mean_absolute_difference_as_percent_of_the_mean_size": 8.3, "mean_absolute_difference_in_changes_between_members_as_percent_of_their_mean_size": 3.0}, "rev-vdW-DF2 against r²SCAN+rVV10": {"on_each_member's_sign": {"agree": 2, "disagree": 0}, "on_each_pair's_order": {"agree": 1, "disagree": 0}, "mean_difference": 0.165, "mean_absolute_difference_as_percent_of_the_mean_size": 21.0, "mean_absolute_difference_in_changes_between_members_as_percent_of_their_mean_size": 10.9}, "ωB97M-V against r²SCAN+rVV10": {"on_each_member's_sign": {"agree": 2, "disagree": 0}, "on_each_pair's_order": {"agree": 1, "disagree": 0}, "mean_difference": 0.085, "mean_absolute_difference_as_percent_of_the_mean_size": 13.4, "mean_absolute_difference_in_changes_between_members_as_percent_of_their_mean_size": 20.8}, "RPBE against r²SCAN+rVV10": {"on_each_member's_sign": {"agree": 2, "disagree": 0}, "on_each_pair's_order": {"agree": 1, "disagree": 0}, "mean_difference": 2.12, "mean_absolute_difference_as_percent_of_the_mean_size": 270.1, "mean_absolute_difference_in_changes_between_members_as_percent_of_their_mean_size": 37.6}}}, {"quantity": "the adsorption energy, in eV", "methods_and_checks": ["Plane-wave PAW DFT on slabs in the DFT code, with no zero-point terms. A learned potential proposed the structures, r²SCAN+rVV10 converged them, and any other method is a single point on those. This sort of step missed our check against measurements. Against 4 measured apparent activation energies, of silanes with silica's OH and of water with Al–CH₃, with zero-point terms added, r²SCAN+rVV10 was off by 0.27 eV on average (31% of their mean size), and too low in 2. On the same structures the error was 0.26 eV (30%) in HSE06-D3(BJ), 0.28 eV (33%) in rev-vdW-DF2, 0.48 eV (56%) in RPBE. Of 5 differences over 0.3 eV between those cases, r²SCAN+rVV10 had the right sign in 3, and was off by 0.45 eV (55%) on average. One reference was measured in supercritical CO₂, and one is our slope through two measured rates. No barrier of a metal precursor, or on a nitride, was checked. As a rough test of energies, one molecule's ligand exchanges in r²SCAN+rVV10 released this share of a whole cycle's measured heat, which includes the film's condensation: 72% for Al₂O₃. RPBE has no dispersion term, so can put a state that dispersion binds, as it does a large adsorbed molecule, far too high. The methods' agreement is therefore also counted without it."], "members": [{"member": "Cp", "note": "Its own record lists a doubt. Its path starts with a bond already parted, so its barrier may be only a later part's.", "r²SCAN+rVV10": -0.89, "HSE06-D3(BJ)": -0.92, "rev-vdW-DF2": -0.74, "RPBE": 0.56, "ωB97M-V": -0.93}, {"member": "NMe₂", "note": "Its own record lists a doubt.", "r²SCAN+rVV10": -0.89, "HSE06-D3(BJ)": -0.92, "rev-vdW-DF2": -0.74, "RPBE": 0.56, "ωB97M-V": -0.93}], "agreement": {"margin": 0.03, "all methods but RPBE": {"on_each_member's_sign": {"agree": 2, "disagree": 0}, "on_each_pair's_order": {"agree": 0, "disagree": 0, "too_close_to_tell": 1}}, "all methods": {"on_each_member's_sign": {"agree": 0, "disagree": 2}, "on_each_pair's_order": {"agree": 0, "disagree": 0, "too_close_to_tell": 1}}, "HSE06-D3(BJ) against r²SCAN+rVV10": {"on_each_member's_sign": {"agree": 2, "disagree": 0}, "on_each_pair's_order": {"agree": 0, "disagree": 0, "too_close_to_tell": 1}, "mean_difference": -0.03, "mean_absolute_difference_as_percent_of_the_mean_size": 3.4, "mean_absolute_difference_in_changes_between_members_as_percent_of_their_mean_size": null}, "rev-vdW-DF2 against r²SCAN+rVV10": {"on_each_member's_sign": {"agree": 2, "disagree": 0}, "on_each_pair's_order": {"agree": 0, "disagree": 0, "too_close_to_tell": 1}, "mean_difference": 0.15, "mean_absolute_difference_as_percent_of_the_mean_size": 16.9, "mean_absolute_difference_in_changes_between_members_as_percent_of_their_mean_size": null}, "ωB97M-V against r²SCAN+rVV10": {"on_each_member's_sign": {"agree": 2, "disagree": 0}, "on_each_pair's_order": {"agree": 0, "disagree": 0, "too_close_to_tell": 1}, "mean_difference": -0.04, "mean_absolute_difference_as_percent_of_the_mean_size": 4.5, "mean_absolute_difference_in_changes_between_members_as_percent_of_their_mean_size": null}, "RPBE against r²SCAN+rVV10": {"on_each_member's_sign": {"agree": 0, "disagree": 2}, "on_each_pair's_order": {"agree": 0, "disagree": 0, "too_close_to_tell": 1}, "mean_difference": 1.45, "mean_absolute_difference_as_percent_of_the_mean_size": 162.9, "mean_absolute_difference_in_changes_between_members_as_percent_of_their_mean_size": null}}}, {"quantity": "the reaction energy, in eV", "methods_and_checks": ["Plane-wave PAW DFT on slabs in the DFT code, with no zero-point terms. A learned potential proposed the structures, r²SCAN+rVV10 converged them, and any other method is a single point on those. This sort of step missed our check against measurements. Against 4 measured apparent activation energies, of silanes with silica's OH and of water with Al–CH₃, with zero-point terms added, r²SCAN+rVV10 was off by 0.27 eV on average (31% of their mean size), and too low in 2. On the same structures the error was 0.26 eV (30%) in HSE06-D3(BJ), 0.28 eV (33%) in rev-vdW-DF2, 0.48 eV (56%) in RPBE. Of 5 differences over 0.3 eV between those cases, r²SCAN+rVV10 had the right sign in 3, and was off by 0.45 eV (55%) on average. One reference was measured in supercritical CO₂, and one is our slope through two measured rates. No barrier of a metal precursor, or on a nitride, was checked. As a rough test of energies, one molecule's ligand exchanges in r²SCAN+rVV10 released this share of a whole cycle's measured heat, which includes the film's condensation: 72% for Al₂O₃. RPBE has no dispersion term, so can put a state that dispersion binds, as it does a large adsorbed molecule, far too high. The methods' agreement is therefore also counted without it."], "members": [{"member": "Cp", "note": "Its own record lists a doubt. In RPBE another of its products lies lower. Its path starts with a bond already parted, so its barrier may be only a later part's.", "r²SCAN+rVV10": 0.24, "HSE06-D3(BJ)": 0.09, "rev-vdW-DF2": 0.29, "RPBE": 1.12, "ωB97M-V": 0.13}, {"member": "NMe₂", "note": "Its own record lists a doubt.", "r²SCAN+rVV10": -0.5, "HSE06-D3(BJ)": -0.67, "rev-vdW-DF2": -0.33, "RPBE": 0.66, "ωB97M-V": -0.63}], "agreement": {"margin": 0.03, "all methods but RPBE": {"on_each_member's_sign": {"agree": 2, "disagree": 0}, "on_each_pair's_order": {"agree": 1, "disagree": 0}}, "all methods": {"on_each_member's_sign": {"agree": 1, "disagree": 1}, "on_each_pair's_order": {"agree": 1, "disagree": 0}}, "HSE06-D3(BJ) against r²SCAN+rVV10": {"on_each_member's_sign": {"agree": 2, "disagree": 0}, "on_each_pair's_order": {"agree": 1, "disagree": 0}, "mean_difference": -0.16, "mean_absolute_difference_as_percent_of_the_mean_size": 43.2, "mean_absolute_difference_in_changes_between_members_as_percent_of_their_mean_size": 2.7}, "rev-vdW-DF2 against r²SCAN+rVV10": {"on_each_member's_sign": {"agree": 2, "disagree": 0}, "on_each_pair's_order": {"agree": 1, "disagree": 0}, "mean_difference": 0.11, "mean_absolute_difference_as_percent_of_the_mean_size": 29.7, "mean_absolute_difference_in_changes_between_members_as_percent_of_their_mean_size": 16.2}, "ωB97M-V against r²SCAN+rVV10": {"on_each_member's_sign": {"agree": 2, "disagree": 0}, "on_each_pair's_order": {"agree": 1, "disagree": 0}, "mean_difference": -0.12, "mean_absolute_difference_as_percent_of_the_mean_size": 32.4, "mean_absolute_difference_in_changes_between_members_as_percent_of_their_mean_size": 2.7}, "RPBE against r²SCAN+rVV10": {"on_each_member's_sign": {"agree": 1, "disagree": 1}, "on_each_pair's_order": {"agree": 1, "disagree": 0}, "mean_difference": 1.02, "mean_absolute_difference_as_percent_of_the_mean_size": 275.7, "mean_absolute_difference_in_changes_between_members_as_percent_of_their_mean_size": 37.8}}}]}